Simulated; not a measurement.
{"formula": "C20H25NO5", "space_group": "P1", "property": "band gap under pressure", "method": {"name": "r²SCAN+rVV10, from cells of slightly less and more volume with the shape and atoms relaxed, at 0 K", "program": "dft", "known_error": "In our tests of r²SCAN on nine mostly stiff crystals without moments, the gap's dE/d ln V was on average 1.0 eV from the measured one and its dE/dP 7 meV per GPa, though a soft crystal's error per GPa can be many times that."}, "notes": ["Its molecules, chains or layers are only weakly bound to one another, so the modulus, and any slope per GPa, is rough.", "The remaining notes are on the crystal's structure and ground state.", "In a crystal of molecules, the gap in r²SCAN+rVV10 was typically 35 to 45% narrower than by G₀W₀ in our tests."], "caution": "Some of these results are doubtful; see the notes after them.", "values": {"gap_slope_with_pressure_meV_per_GPa": -48.6, "gap_slope_with_log_volume_eV": 0.58, "least_direct_gap_slope_with_log_volume_eV": 0.91, "hydrostatic_bulk_modulus_GPa": 12.0}, "structure": {"cell": {"a": 7.358, "b": 7.659, "c": 8.344, "alpha": 83.65, "beta": 70.01, "gamma": 71.46}, "sites": [["C", "1a", 0, 0, 0], ["C", "1a", 0.0025, 0.6872, 0.995], ["C", "1a", 0.0537, 0.5005, 0.0792], ["C", "1a", 0.205, 0.2848, 0.618], ["C", "1a", 0.2776, 0.4297, 0.0672], ["C", "1a", 0.2883, 0.7509, 0.0297], ["C", "1a", 0.3255, 0.2412, 0.1579], ["C", "1a", 0.3384, 0.5751, 0.1305], ["C", "1a", 0.3865, 0.2527, 0.3184], ["C", "1a", 0.4262, 0.4369, 0.3238], ["C", "1a", 0.4186, 0.7189, 0.8367], ["C", "1a", 0.4271, 0.3895, 0.8921], ["C", "1a", 0.4966, 0.5203, 0.7802], ["C", "1a", 0.5326, 0.2047, 0.8796], ["C", "1a", 0.5505, 0.9344, 0.3525], ["C", "1a", 0.5491, 0.4917, 0.1496], ["C", "1a", 0.6608, 0.4514, 0.6344], ["C", "1a", 0.6916, 0.1336, 0.7313], ["C", "1a", 0.75, 0.2618, 0.6075], ["C", "1a", 0.9439, 0.8791, 0.5696], ["H", "1a", 0.0182, 0.4003, 0.0204], ["H", "1a", 0.0731, 0.9278, 0.5561], ["H", "1a", 0.0539, 0.092, 0.0508], ["H", "1a", 0.0539, 1.0095, 0.8597], ["H", "1a", 0.0723, 0.6736, 0.855], ["H", "1a", 0.0755, 0.249, 0.7088], ["H", "1a", 0.1799, 0.4324, 0.6283], ["H", "1a", 0.1929, 0.1913, 0.2031], ["H", "1a", 0.3435, 0.2081, 0.6466], ["H", "1a", 0.3261, 0.8575, 0.0774], ["H", "1a", 0.3283, 0.8066, 0.7609], ["H", "1a", 0.4754, 0.9117, 0.4876], ["H", "1a", 0.4699, 0.4442, 0.4344], ["H", "1a", 0.4679, 0.904, 0.2777], ["H", "1a", 0.5488, 0.77, 0.8108], ["H", "1a", 0.6135, 0.5982, 0.16], ["H", "1a", 0.6616, 0.384, 0.0618], ["H", "1a", 0.7063, 0.8438, 0.313], ["H", "1a", 0.7263, 0.5449, 0.5423], ["H", "1a", 0.8763, 0.2143, 0.4926], ["H", "1a", 0.8348, 0.0472, 0.0435], ["H", "1a", 0.8393, 0.7444, 0.0189], ["H", "1a", 0.8974, 0.9187, 0.4562], ["H", "1a", 0.9628, 0.51, 0.2148], ["H", "1a", 0.9868, 0.7302, 0.5818], ["O", "1a", 0.2138, 0.2386, 0.4543], ["O", "1a", 0.2477, 0.587, 0.3165], ["O", "1a", 0.4793, 0.1101, 0.0289], ["O", "1a", 0.5643, 0.1175, 0.3242], ["O", "1a", 0.7805, 0.9489, 0.7216], ["N", "1a", 0.0684, 0.8148, 0.0627]], "relaxed_in": "r²SCAN+rVV10", "starting_structure": "a measured one from the Crystallography Open Database"}, "ground_state": {"method": "r²SCAN+rVV10", "program": "dft", "energy_above_hull_meV_per_atom": 233, "band_gap_eV": 3.95, "magnetic_order": "none"}, "notes_on_the_results": {"notes": ["With 2% less and more volume (steps of 0.02 in ln V), and the shape and atoms relaxed, the pressure changes by +0.27 and −0.22 GPa, which is a bulk modulus of 12.0 GPa. Each 1% of volume changes a by 0.30%, b by 0.39% and c by 0.36%, and the angles too.", "The r²SCAN+rVV10 gap changes by −12 meV when squeezed and by +12 meV when stretched, so dE/d ln V is 0.58 eV and dE/dP is −48.6 meV per GPa.", "The least direct gap changes by −19 meV when squeezed and by +18 meV when stretched, so its dE/d ln V is 0.91 eV and its dE/dP is −75.9 meV per GPa.", "A slope of under 1 eV in the volume is within the method's error, so even its sign is unsure."]}, "run_times": {"this_property": ["r²SCAN+rVV10 relaxation in a fixed cell, 11 runs (51 atoms, 100 k-points): from 42 s (1 step) to 4.0 min (10 steps) on 16 vCPUs, summing to 25 min.", "r²SCAN+rVV10 single point with band energies, 3 runs (51 atoms, bands at 50 k-points): from 18 s (3×3×3 k-mesh) to 33 s (36 k-points) on 16 vCPUs (Intel Xeon), summing to 74 s.", "Together these used 7.0 vCPU-hours."]}}